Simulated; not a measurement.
{"fragment": "chd", "formula": "C6H8", "covered_by": "PhEt*, 2 in the cell, or 1.3 a nm²", "abbreviations": {"PhEt": "ethylbenzene, C8H10", "chd": "1,3-cyclohexadiene, C6H8"}, "face": "Ru(0001)", "about": "Part of a network of reactions for the thermal atomic layer deposition of Ru on itself. The slab was cut from the crystal at rev-vdW-DF2's lattice (a = 2.711, c = 4.276 Å), and is 6.4 Å thick, with its lowest 50% of atoms held. In rev-vdW-DF2's tests of this slab with Cl, CO and an adatom, a finer k-mesh than the energies' moved an energy of adsorption by up to 0.01 eV (0.5%), a wider cell (where the site was the same) by 0.01 eV (0.6%), and more held layers by 0.07 eV (3.3%), where the percentages are of those energies' mean size.", "method": "Plane-wave PAW DFT in our DFT code. rev-vdW-DF2 made the structures and vibrations, from starts that learned potentials proposed, and r²SCAN+rVV10, optB88-vdW and RPBE are single points on those structures. optB88-vdW is close kin to rev-vdW-DF2, so their agreement shows little. RPBE has no dispersion, so it binds large fragments too weakly, to the slab and to each other. A star marks what is adsorbed. Energies are electronic, with no zero-point energy unless they say so. PET-MAD ran with D3 dispersion. The slab is Ru100, with its lowest 50 atoms held, in a cell of 1.59 nm² by 25 Å, with a dipole correction. Its k-mesh is 2×2 shifted for structures and 3×3 shifted for energies, which are extrapolated from a Gaussian smearing of 0.2 eV. Each energy had a search for lower electronic states. rev-vdW-DF2's also tested for a magnet, and the other methods have spin only where it found one. In a bond or a structure the slab's atoms are marked (s) and the layer's (l), and z is from the slab's highest atom under the layer alone. Atoms count as bonded within 1.22 times the sum of their covalent radii plus 0.1 Å, and hollows of different stacking aren't told apart. Wavenumbers are with the slab held still, so by the reduced mass the stretch of a bond to one of its atoms is too low, by up to about half where that atom is much the lighter. The layer is held still too, so the stretch of a heavy atom's bond to one of its light atoms can be several times too low. The layer's copies are spectators, and whatever the equation names is added to them. Every structure has that same count, which stay whole on the slab but are arranged anew, and its energy is taken against the layer alone, as its own search arranged it, which needn't be the lowest way. What is added can squeeze the spectators into the rest of a small cell, which can cost more than on a wide face at this coverage. Only a metal atom that is added, bare or in a complex, may bond to spectators, and not if one of its ligands is their like. Any other bond to one counts as another species, and so as another step. Whether such a layer would form, or last at a process's temperature, isn't tested here.", "the_layer_alone_in_rev-vdW-DF2": {"copies_by_their_bonds": {"C to 1 Ru (×5)": 2}}, "known_errors": ["Against 9 binding energies of H, O and small molecules on Ru, Rh and Ir, derived from measurements, the mean absolute error was 0.33 eV (29% of the mean size) in rev-vdW-DF2, 0.49 (43%) in r²SCAN+rVV10, 0.33 (29%) in optB88-vdW and 0.29 (25%) in RPBE. In rev-vdW-DF2, all of them were too strong. RPBE's error is mostly that of NH₃ and two alkanes, which it binds too weakly or not at all. In rev-vdW-DF2, 7 differences between them of over 0.2 eV (0.61 on average) were 25% off, and 100% had the right sign. So rev-vdW-DF2 missed our pass mark (0.2 eV and 25%, with differences under 50% off and 85% right in sign). Trends between faces are barely tested. No measured case had a halogen, a precursor or a large ligand, or was on Mo or a compound.", "That check is of clean faces. Among spectators only two values were checked, water's binding among O on Ru and CO's barrier to burning among O on Rh (with 0.44 of a layer, against the measured 0.5), and the mean absolute error was 0.18 eV (20% of the mean size) in rev-vdW-DF2, 0.33 (37%) in r²SCAN+rVV10, 0.18 (21%) in optB88-vdW and 0.27 (30%) in RPBE. These are too few for a pass.", "A lower arrangement may exist. A fragment that is no step's reactant has seldom had such a start.", "Of 161 random states and tops on covered faces, a search twice as long from another seed found one lower by over 0.1 eV for 29 (18%), by 1.12 eV at most, and only a higher one for 25. It found one for 1 of the 2 that had none.", "In 14 random cases with no spin in the narrower cells, VASP's r²SCAN+rVV10 gave the saddles' heights over their two ends within 0.008 eV of this program's on average (1.0% of their mean size), and 0.04 eV at worst."], "search": "The learned potential PET-MAD relaxed 73 starts, and then 48 changes to the lowest. Some were set aside, as it broke up (3 starts). Another learned potential relaxed the lowest again. DFT relaxed 4 of the proposed structures.", "reaction": "chd(g) → chd*", "its_energy_eV": {"covered": {"rev-vdW-DF2": -2.02, "r²SCAN+rVV10": -2.38, "optB88-vdW": -1.92, "signs": "differ, but only by RPBE's"}, "clean": {"rev-vdW-DF2": -2.48, "r²SCAN+rVV10": -2.89, "optB88-vdW": -2.29, "RPBE": -0.72}}, "rise_from_the_clean_face_eV": {"rev-vdW-DF2": 0.45, "r²SCAN+rVV10": 0.51, "optB88-vdW": 0.37, "signs": "agree"}, "in_rev-vdW-DF2": {"bonded": "C to 1 Ru (×3); C to 2 Ru; H to 1 Ru", "bonded_on_the_clean_face": "C to 1 Ru (×3); C to 2 Ru; H to 1 Ru", "bonds_to_the_slab_Å": {"C1–Ru(s)": [2.16], "C3–Ru(s)": [2.44, 2.45], "C5–Ru(s)": [2.17], "H12–Ru(s)": [1.93], "C13–Ru(s)": [2.26]}, "own_bonds_Å": {"C1–C3": 1.45, "C3–C5": 1.45, "C5–C7": 1.51, "C7–C10": 1.53, "C10–H12": 1.15, "C1–C13": 1.43, "C10–C13": 1.52}, "bader_charge_e": -0.42, "bader_charges_e": {"C1": -0.11, "C3": -0.17, "C5": -0.11, "C7": 0.06, "C10": 0.02, "C13": -0.12}, "work_function_eV": {"the_layer_alone": 3.92, "with_it": 3.51}, "wavenumbers_cm-1": "80 89 106 204 243 273 378 408 505 517 558 699 762 768 815 836 847 889 922 975 981 1044 1078 1095 1121 1186 1230 1269 1304 1342 1359 1386 1410 1492 2407 2763 2858 2900 2932 2994 3021 3033", "to_the_nearest_spectators_Å": ["H14–H(l) 2.42", "H6–H(l) 2.47"], "structure_Å": "C1 0.00 0.00 2.13; H2 1.01 -0.29 2.44; C3 -0.29 1.41 1.95; H4 0.58 2.11 2.07; C5 -1.61 1.93 2.19; H6 -1.66 2.98 2.49; C7 -2.52 1.03 3.01; H8 -3.56 1.39 2.96; H9 -2.21 1.10 4.07; C10 -2.47 -0.44 2.58; H11 -2.83 -1.08 3.41; H12 -3.31 -0.64 1.83; C13 -1.09 -0.93 2.18; H14 -0.84 -1.94 2.52; Ru(s) -0.38 -0.53 0.07; Ru(s) -1.72 1.90 0.02; Ru(s) 1.02 1.91 -0.06; Ru(s) -3.10 -0.47 -0.08; H(l) -0.32 -4.30 2.52; H(l) -0.23 5.00 2.38"}, "notes": ["Some of the clean face's values are from a cell of another width."], "run_times": ["a search for a fragment's layers with the learned potential PET-MAD (208 atoms): 3,954 s on 16 vCPUs (AMD EPYC).", "anneals by molecular dynamics, and relaxations with a learned potential, and not DFT (136 atoms): 114 s on one shared H100.", "relaxations with a learned potential, and not DFT, 2 runs (136 to 150 atoms): 2 s each on one shared H100.", "rev-vdW-DF2 relaxation of a slab in our DFT code, 8 runs (136 to 150 atoms): 252 to 977 s each on 16 vCPUs (AMD EPYC, Intel Xeon).", "rev-vdW-DF2 single point on a slab in our DFT code, with a search for lower electronic states, 3 runs (136 to 150 atoms): 80 to 1,053 s each on 16 vCPUs (AMD EPYC, Intel Xeon).", "a search for a fragment's poses with the learned potential PET-MAD (114 atoms): 1,292 s on 16 vCPUs (Intel Xeon).", "a search for a fragment's poses among spectators with the learned potential PET-MAD (150 atoms): 1,730 s on 16 vCPUs (Intel Xeon).", "r²SCAN+rVV10 single point on a slab in our DFT code, with a search for lower electronic states, 2 runs (136 to 150 atoms): 437 to 1,154 s each on 16 vCPUs (AMD EPYC, Intel Xeon).", "optB88-vdW single point on a slab in our DFT code, with a search for lower electronic states, 2 runs (136 to 150 atoms): 91 to 120 s each on 16 vCPUs (AMD EPYC).", "RPBE single point on a slab in our DFT code, with a search for lower electronic states, 2 runs (136 to 150 atoms): 109 to 156 s each on 16 vCPUs (AMD EPYC, Intel Xeon).", "rev-vdW-DF2 force constants of an adsorbate by finite differences in our DFT code, 3 runs (150 atoms): 997 to 1,382 s each on 16 vCPUs (AMD EPYC, Intel Xeon)."]}